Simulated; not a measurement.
{"formula": "Ba6SrIn2", "space_group": "C2/m", "property": "electric field gradients and quadrupole couplings", "method": {"name": "r²SCAN", "program": "dft", "known_error": "In our tests on 74 crystals, none a known magnet or with a U, 83 quadrupole couplings lay typically 10% from the measured ones, but small ones can be far off, and in four salts with nearly degenerate d orbitals Fe's Mössbauer splittings were mostly 1.6 to 3 times too large."}, "notes": ["The gradients are for atoms at rest. Vzz is the tensor's principal value of largest size. A coupling is the size of eQVzz/h, for the isotope's tabulated quadrupole moment Q (Stone, IAEA, INDC(NDS)-0833, 2021). A site's number counts its element's sites in the structure's order.", "Spin–orbit coupling is left out, which can move the gradients at and beside In. In our tests it moved some heavy elements' by next to nothing, and Bi's in Bi₂Se₃ by over half.", "The gradients are those of the magnetic state, whose order, uneven filling of the orbitals or slight distortion can give a site a gradient or an asymmetry that the structure's symmetry forbids. Where it makes a site's atoms differ, the largest is given. An NQR line leaves out the hyperfine field of that order, which would split it."], "caution": "Some of these results are doubtful; see the notes after them.", "structure": {"cell": {"a": 15.349, "b": 4.355, "c": 14.891, "beta": 113.47}, "sites": [["Ba", "4i", 0.0513, 0, 0.3098], ["Ba", "4i", 0.3087, 0, 0.1232], ["Ba", "4i", 0.3274, 0, 0.3971], ["Sr", "2a", 0, 0, 0], ["In", "4i", 0.3382, 0, 0.8083]], "relaxed_in": "r²SCAN", "starting_structure": "a calculated one from the Alexandria database"}, "values": {"sites": {"Ba1": {"Vzz_1e21_V_per_m2": 9.71, "asymmetry": 0.52, "isotope": "137Ba", "quadrupole_coupling_size_MHz": 55.4, "highest_NQR_line_MHz": 29.0}, "Ba2": {"Vzz_1e21_V_per_m2": 11.9, "asymmetry": 0.45, "isotope": "137Ba", "quadrupole_coupling_size_MHz": 67.9, "highest_NQR_line_MHz": 35.0}, "Ba3": {"Vzz_1e21_V_per_m2": 3.83, "asymmetry": 0.23, "isotope": "137Ba", "quadrupole_coupling_size_MHz": 21.9, "highest_NQR_line_MHz": 11.0}, "Sr": {"Vzz_1e21_V_per_m2": -3.54, "asymmetry": 0.7, "isotope": "87Sr", "quadrupole_coupling_size_MHz": 26.1, "highest_NQR_line_MHz": 4.18}, "In": {"Vzz_1e21_V_per_m2": 6.25, "asymmetry": 0.44, "Vzz_axis": "along b", "isotope": "115In", "quadrupole_coupling_size_MHz": 117, "highest_NQR_line_MHz": 19.1}}}, "ground_state": {"method": "r²SCAN", "program": "dft", "energy_above_hull_meV_per_atom": 56, "magnetic_order": "ferromagnetic", "kind_of_order_is_decided_in_this_method": false}, "notes_on_the_results": {"notes": ["By Löwdin's projections, In's p orbital along the axis of Vzz holds 0.66 electrons, and the two across it 0.83 each on average. These counts move charge from anions to cations, so they compare only between sites with like neighbours, and to about 0.03 electron. In our tests an imbalance of under 0.2 electron followed the gradient poorly.", "At Ba1, Ba2, Ba3 and Sr, a coarser mesh of k-points may change the gradient by up to a quarter, or by 0.04 × 10²¹ V/m² where it is small.", "The remaining notes are on the crystal's structure and ground state.", "The magnetic order is undecided, since a rougher run with opposed spins, which are slight within the atomic spheres, ended near or below parallel spins and wasn't followed up. DFT often gives a metal weak moments that the real one lacks, so this one's may not be real."]}, "run_times": {"this_property": ["r²SCAN single point with electric field gradients, 2 runs (9 atoms, spin-polarised): 1.9 min (480 k-points) and 3.7 min (960 k-points) on 16 vCPUs (AMD EPYC).", "r²SCAN single point (9 atoms, 288 k-points, spin-polarised): 1.9 min on 16 vCPUs (AMD EPYC).", "Together these used 2.0 vCPU-hours."]}}